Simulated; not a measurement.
{"formula": "C4H6S3", "space_group": "P2_1/c", "property": "Bader charges", "method": {"name": "r²SCAN+rVV10, with Bader's analysis of the density", "program": "our DFT code", "known_error": "In our tests on over 100 crystals, our DFT code's and VASP's mean charges of an element differed by 0.01 e in the median, and by about 0.3 e at most, in perchlorates, where our DFT code's match a calculation with all the electrons."}, "notes": ["Sites are numbered by element in the order of the structure's list, and are given only where an element's atoms differ by 0.05 e or more.", "A Bader charge is not an oxidation state: in a salt it's usually smaller, and in an alloy it also counts how the atoms share the space.", "Our own script averages the atoms' charges, and gives any maximum of the density on a bond between two like atoms of a non-metal or metalloid to those atoms.", "The remaining notes are on the crystal's structure and ground state.", "In a crystal of molecules, the gap in r²SCAN+rVV10 was typically 35 to 45% narrower than by G₀W₀ in our tests."], "values": {"mean_charges_e": {"C": -0.22, "H": 0.06, "S": 0.17}, "charges_of_unlike_sites_e": {"C1": -0.11, "C2": 0.04, "C3": -0.13, "C4": -0.7, "S1": 0.21, "S2": 0.24, "S3": 0.06}, "mean_basin_volumes_Å3": {"C": 9.4, "H": 6.1, "S": 26.8}}, "structure": {"cell": {"a": 5.894, "b": 10.232, "c": 11.877, "beta": 120.34}, "sites": [["C", "4e", 0.0033, 0.0209, 0.2988], ["C", "4e", 0.1672, 0.0632, 0.24], ["C", "4e", 0.2102, 0.545, 0.6662], ["C", "4e", 0.3665, 0.6937, 0.8975], ["H", "4e", 0.0326, 0.6024, 0.1529], ["H", "4e", 0.0248, 0.5885, 0.5921], ["H", "4e", 0.0611, 0.1418, 0.1705], ["H", "4e", 0.1865, 0.0185, 0.7754], ["H", "4e", 0.314, 0.5086, 0.6181], ["H", "4e", 0.3543, 0.1041, 0.315], ["S", "4e", 0.1609, 0.6007, 0.9281], ["S", "4e", 0.4202, 0.6766, 0.769], ["S", "4e", 0.4673, 0.1869, -0.0034]], "relaxed_in": "r²SCAN+rVV10", "starting_structure": "a measured one from the Crystallography Open Database"}, "ground_state": {"method": "r²SCAN+rVV10", "program": "our DFT code", "energy_above_hull_meV_per_atom": 113, "magnetic_order": "none"}, "run_times": {"this_property": ["Our DFT code, r²SCAN+rVV10 single point with Bader charges (52 atoms, 72 k-points): 20 s on 16 vCPUs (AMD EPYC)."]}}